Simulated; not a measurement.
{"formula": "LaTe3", "space_group": "Cmcm", "property": "relaxed structure and ground state", "method": {"name": "RPBE", "program": "dft", "in_general": "The crystal is relaxed with density functional theory in a plane-wave PAW code, using RPBE, a GGA functional, with spin. DFT starts from a learned potential's guess (PET-MAD or PET-OMat) where that lies near the starting structure, and from the starting structure too where the guess goes far. A few collinear magnetic orders are tried wherever a moment survives, and the relaxation keeps the starting symmetry unless such an order lowers it. All this is at 0 K, for perfectly ordered crystals, without zero-point energy, spin–orbit coupling, a Hubbard U or long-range dispersion forces."}, "values": {"volume_Å3_per_atom": 39.17, "density_g_per_cm3": 5.53, "formation_energy_eV_per_atom": -1.053, "band_gap_eV": 0.0, "magnetic_order": "none"}, "structure": {"cell": {"a": 4.478, "b": 31.306, "c": 4.471}, "sites": [["La", "4c", 0, 0.1804, 0.25], ["Te", "4c", 0, 0.2895, 0.25], ["Te", "4c", 0, 0.5958, 0.25], ["Te", "4c", 0, 0.9046, 0.25]], "relaxed_in": "RPBE", "starting_structure": "a calculated one from the Materials Project", "before_relaxation": {"space_group": "Cmcm", "cell": {"a": 4.428, "b": 27.172, "c": 4.431}, "sites": [["La", "4c", 0, 0.1705, 0.25], ["Te", "4c", 0, 0.295, 0.25], ["Te", "4c", 0, 0.5734, 0.25], ["Te", "4c", 0, 0.9265, 0.25]]}}, "notes_on_the_results": {"notes": ["Relaxed LaTe₃: space group Cmcm, 8 atoms in the primitive cell, 39.17 Å³ per atom, 5.53 g/cm³", "Neighbours: La has 9 Te at 3.30 to 3.48 Å. Te1 has 5 La (4 at 3.30 and 1 at 3.42 Å). Te2 has 4 Te at 3.16 Å and 2 La at 3.47 Å. Te3 has 4 Te at 3.16 Å and 2 La at 3.48 Å.", "The strongest bonds, judged by their lengths, form layers, and the shortest contact between those is Te–Te at 6.38 Å.", "DFT ends in this structure from a learned potential's guess, which lay near the starting structure.", "Formation energy: −1.053 eV per atom, from double hcp La (space group P6_3/mmc) and trigonal Te (space group P3_121).", "Magnetism: no moments. No lower state came from starting with parallel spins.", "Band gap (RPBE): none, so it is a metal. The density of states at the Fermi level, averaged over about 0.1 eV, is 0.22 per eV per atom."]}, "run_times": {"this_calculation": ["RPBE single point, 4 runs (8 atoms): from 9 s to 16 s (both of those: 120 k-points, spin-polarised, light settings) on 4 vCPUs (AMD EPYC), summing to 45 s.", "RPBE relaxation, 2 runs (8 atoms): 27 s (140 k-points, 7 steps) and 56 s (144 k-points, 11 steps) on 4 vCPUs (AMD EPYC).", "RPBE relaxation (8 atoms, 432 k-points, 9 steps): 35 s on 16 vCPUs (AMD EPYC).", "RPBE single point with band energies (8 atoms, 140 k-points, bands at 166 k-points): 12 s on 16 vCPUs (Intel Xeon).", "Together these used 21 vCPU-minutes."]}}